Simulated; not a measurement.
{"step": "MoO2I* → MoOI* + O*", "covered_by": "O*, 7 in the cell, or 6.2 a nm²", "face": "Mo(110)", "about": "Part of a network of reactions for the thermal atomic layer deposition of Mo on itself. The slab was cut from the crystal at rev-vdW-DF2's lattice (a = 3.149 Å), and is 6.7 Å thick, with its lowest 50% of atoms held. In rev-vdW-DF2's tests of this slab with Cl, CO and an adatom, a finer k-mesh than the energies' moved an energy of adsorption by up to 0.03 eV (1.5%), a wider cell (where the site was the same) by 0.02 eV (0.8%), and more held layers by 0.02 eV (0.9%), where the percentages are of those energies' mean size. ", "method": "Plane-wave PAW DFT in our DFT code. rev-vdW-DF2 made the structures and vibrations, from starts that learned potentials proposed, and r²SCAN+rVV10, optB88-vdW and RPBE are single points on those structures. optB88-vdW is close kin to rev-vdW-DF2, so their agreement shows little. RPBE has no dispersion, so it binds large fragments too weakly, to the slab and to each other. A star marks what is adsorbed. Energies are electronic, with no zero-point energy unless they say so. PET-MAD ran with D3 dispersion. The slab is Mo64, with its lowest 32 atoms held, in a cell of 1.12 nm² by 22.5 Å, with a dipole correction. Its k-mesh is 2×2 shifted for structures and 3×3 for energies, which are extrapolated from a Gaussian smearing of 0.2 eV. Each energy had a search for lower electronic states. rev-vdW-DF2's also tested for a magnet, and the other methods have spin only where it found one. In a bond or a structure the slab's atoms are marked (s) and the layer's (l), and z is from the slab's highest atom under the layer alone. Atoms count as bonded within 1.22 times the sum of their covalent radii plus 0.1 Å, and hollows of different stacking aren't told apart. Wavenumbers are with the slab held still, so by the reduced mass the stretch of a bond to one of its atoms is too low, by up to about half where that atom is much the lighter. The layer is held still too, so the stretch of a heavy atom's bond to one of its light atoms can be several times too low. The layer's copies are spectators, and whatever the equation names is added to them. Every structure has that same count, which stay whole on the slab but are arranged anew, and its energy is taken against the layer alone, as its own search arranged it, which needn't be the lowest way. What is added can squeeze the spectators into the rest of a small cell, which can cost more than on a wide face at this coverage. Only a metal atom that is added, bare or in a complex, may bond to spectators, and not if one of its ligands is their like. Any other bond to one counts as another species, and so as another step. Whether such a layer would form, or last at a process's temperature, isn't tested here. Each reactant and product is at its lowest found, in a cell of its own with the whole layer.", "the_layer_alone_in_rev-vdW-DF2": {"copies_by_their_bonds": {"O to 3 Mo": 7}}, "search": "The learned potential PET-MAD began 18 scans and 40 guesses with the bonds half made, tried tops in 64 further arrangements of the spectators, and refined the lowest. DFT tried 3 of its lowest paths, and a lower one may exist. Moves between sites, of the spectators too, are taken to be faster than the step.", "known_errors": ["Against 15 barriers of small molecules on Ru, Rh, Ir and NiAl, derived from measurements (three are those of functionals that match molecular beams, one of them RPBE), the mean absolute error was 0.41 eV (46% of the mean size) in rev-vdW-DF2, 0.50 (55%) in r²SCAN+rVV10, 0.35 (39%) in optB88-vdW and 0.16 (18%) in RPBE. On average rev-vdW-DF2 put the 7 from the gas 0.56 eV (77%) too low, the 5 splittings on the surface 0.29 eV (31%) too low and the 3 recombinations 0.28 eV (22%) too high. In rev-vdW-DF2, 29 differences between them of over 0.2 eV (0.87 on average) were 58% off, and 86% had the right sign. So rev-vdW-DF2 missed our pass mark (0.2 eV and 25%, with differences under 50% off and 85% right in sign). RPBE met it. Trends between faces are barely tested. No measured case had a halogen, a precursor or a large ligand, or was on Mo or a silicide.", "In all 26 whole reactions that were checked against tabulated enthalpies (of metal halides, carbonyls and RuO₄), all four methods put the way from the gaseous precursor to the film too far uphill, by a mean 1.6 to 1.9 eV a molecule (47% to 57% of the mean size). Their spread doesn't show this error, and how it's shared among the steps is unknown.", "That check is of clean faces. Among spectators only two values were checked, water's binding among O on Ru and CO's barrier to burning among O on Rh (with 0.44 of a layer, against the measured 0.5), and the mean absolute error was 0.18 eV (20% of the mean size) in rev-vdW-DF2, 0.33 (37%) in r²SCAN+rVV10, 0.18 (21%) in optB88-vdW and 0.27 (30%) in RPBE. These are too few for a pass.", "A lower arrangement may exist. A fragment that is no step's reactant has seldom had such a start.", "Of 161 random states and tops on covered faces, a search twice as long from another seed found one lower by over 0.1 eV for 29 (18%), by 1.12 eV at most, and only a higher one for 25. It found one for 1 of the 2 that had none.", "In 14 random cases with no spin in the narrower cells, VASP's r²SCAN+rVV10 gave the saddles' heights over their two ends within 0.008 eV of this program's on average (1.0% of their mean size), and 0.04 eV at worst."], "outcome": "The top is a saddle that was converged on DFT's forces, with a negative curvature along its mode. DFT relaxations from its two sides gave the structures before and after it. Those could stop at 0.05 eV/Å, so either may be a shelf and no true minimum.", "top_above_the_reactants_eV": {"covered": {"rev-vdW-DF2": 0.46, "r²SCAN+rVV10": 0.51, "optB88-vdW": 0.44, "RPBE": 0.28, "range": "0.23 eV, 54% of their mean size (0.07 eV without RPBE)"}, "clean": {"rev-vdW-DF2": 0.28, "r²SCAN+rVV10": 0.3, "optB88-vdW": 0.26, "RPBE": 0.19}}, "top_above_the_products_eV": {"covered": {"rev-vdW-DF2": 1.0, "r²SCAN+rVV10": 1.16, "optB88-vdW": 0.98, "RPBE": 0.83, "range": "0.33 eV, 33% of their mean size (0.18 eV without RPBE)"}, "clean": {"rev-vdW-DF2": 0.68, "r²SCAN+rVV10": 0.75, "optB88-vdW": 0.68, "RPBE": 0.69}}, "reaction_energy_eV": {"covered": {"rev-vdW-DF2": -0.53, "r²SCAN+rVV10": -0.65, "optB88-vdW": -0.53, "RPBE": -0.55, "range": "0.12 eV, 21% of their mean size (0.12 eV without RPBE)", "signs": "agree"}, "clean": {"rev-vdW-DF2": -0.4, "r²SCAN+rVV10": -0.45, "optB88-vdW": -0.42, "RPBE": -0.5}}, "rise_of_the_top_from_the_clean_face_eV": {"rev-vdW-DF2": 1.65, "r²SCAN+rVV10": 1.75, "optB88-vdW": 1.72, "RPBE": 1.72, "range": "0.10 eV, 6% of their mean size (0.10 eV without RPBE)", "signs": "agree"}, "rates": {"about": "By transition-state theory, at kT/h over the highest in free energy of the top and the two sides, with no tunnelling, diffusion or count of equivalent paths. Where two fragments meet, a constant is per site, and is to be multiplied by both coverages. The adsorbate's atoms vibrate harmonically on a rigid slab, with imaginary modes and those under 50 cm⁻¹ raised to that, which understates the entropy of what is loosely bound. They leave out the layer's own vibrations and the entropy of its arrangements.", "°C": [200, 300, 400], "forward": {"rev-vdW-DF2_zero_point_change_to_the_top_eV": -0.01, "rev-vdW-DF2_prefactor_over_the_top_at_300_°C_per_s": "7.3e+12", "log10_rate_constant_per_s": {"rev-vdW-DF2": [8.0, 8.9, 9.5], "r²SCAN+rVV10": [7.5, 8.5, 9.1], "optB88-vdW": [8.3, 9.1, 9.7], "RPBE": [10.0, 10.5, 10.9], "range": [2.5, 2.0, 1.8], "range_without_RPBE": [0.8, 0.6, 0.6]}}, "backward": {"rev-vdW-DF2_zero_point_change_to_the_top_eV": -0.01, "rev-vdW-DF2_prefactor_over_the_top_at_300_°C_per_s": "8.4e+12", "log10_rate_constant_per_s": {"rev-vdW-DF2": [2.4, 4.3, 5.6], "r²SCAN+rVV10": [0.7, 2.9, 4.4], "optB88-vdW": [2.6, 4.4, 5.7], "RPBE": [4.2, 5.7, 6.8], "range": [3.5, 2.8, 2.4], "range_without_RPBE": [1.9, 1.5, 1.3]}}}, "in_rev-vdW-DF2": {"apart": {"MoO2I*": "Mo to 4 Mo; I to 3 Mo; O to 3 Mo (×2)", "MoOI*": "Mo to 4 Mo; I to 2 Mo; O to 3 Mo", "O*": "O to 3 Mo"}, "along_the_path": {"before": {"eV_against_the_top_on_the_structures_mesh": -0.31, "parting_Mo1–O3_Å": 2.21, "bonded": "Mo to 5 Mo; I to 2 Mo; O to 3 Mo; O to 2 Mo"}, "top": {"eV_against_the_top_on_the_structures_mesh": 0.0, "parting_Mo1–O3_Å": 2.9, "bonded": "Mo to 4 Mo; I to 3 Mo; O to 3 Mo; O to 1 Mo"}, "after": {"eV_against_the_top_on_the_structures_mesh": -0.09, "parting_Mo1–O3_Å": 3.38, "bonded": "Mo to 4 Mo; I to 3 Mo; O to 3 Mo; O to 1 Mo"}}, "at_the_top": {"bonds_to_the_slab_Å": {"Mo1–Mo(s)": [2.54, 2.6, 2.63, 3.21], "I2–Mo(s)": [2.98, 3.0, 3.01], "O3–Mo(s)": [2.01, 2.09, 2.09], "O4–Mo(s)": [2.02]}, "own_bonds_Å": {"Mo1–I2": 2.94, "Mo1–O4": 1.83}, "bader_charge_e": -1.66, "bader_charges_e": {"Mo1": 0.7, "I2": -0.33, "O3": -1.09, "O4": -0.93}, "work_function_eV": {"the_layer_alone": 5.21, "with_it": 5.0}, "wavenumbers_cm-1": "28i 41 72 86 121 161 208 333 355 404 480 699", "to_the_nearest_spectators_Å": ["I2–O(l) 3.60", "O4–O(l) 3.67", "Mo1–O(l) 3.68"], "structure_Å": "Mo1 0.00 0.00 1.88; I2 -1.72 -2.32 2.43; O3 1.24 -2.52 1.17; O4 0.56 1.74 2.05; Mo(s) -2.10 1.63 0.09; Mo(s) -1.24 -0.87 -0.16; Mo(s) 0.66 1.75 0.03; Mo(s) 1.56 -0.83 -0.02; Mo(s) -0.28 -3.43 0.06; Mo(s) -2.98 -3.43 -0.05; Mo(s) 2.48 -3.43 -0.13; O(l) -4.49 -4.20 1.12; O(l) 3.64 3.52 1.14; O(l) -3.54 0.79 1.25"}}, "notes": ["On the clean face, the Mo–O distance is already 2.81 Å in the minimum before the saddle, which is past what counts as a bond. "], "doubts": ["Some of these results are doubtful; see the notes after them."], "notes_on_the_results": {"doubts": ["MoO2I* on the clean face is 0.47 eV higher in rev-vdW-DF2 in the lowest pose found with no bond past the usual limit.", "In rev-vdW-DF2 2 of 7 starts of MoO2I* on the clean face didn't stay as they were. The lowest of those became MoOI* + O*, 0.11 eV above the given state, which may be short-lived."]}, "run_times": ["a search for a fragment's layers with the learned potential PET-MAD (89 atoms): 1,288 s on 16 vCPUs (AMD EPYC).", "anneals by molecular dynamics, and relaxations with a learned potential, and not DFT (71 atoms): 128 s on one shared H100.", "relaxations with a learned potential, and not DFT (71 atoms): 1 s on one shared H100.", "rev-vdW-DF2 relaxation of a slab in our DFT code, 5 runs (71 atoms): 40 to 54 s each on 16 vCPUs (AMD EPYC).", "rev-vdW-DF2 single point on a slab in our DFT code, with a search for lower electronic states, 3 runs (71 to 75 atoms): 17 to 373 s each on 16 vCPUs (AMD EPYC, Intel Xeon).", "a search for a fragment's poses with the learned potential PET-MAD (68 atoms): 442 s on 16 vCPUs (AMD EPYC).", "a search for a step's saddles with the learned potential PET-MAD, 2 runs (68 to 75 atoms): 436 to 680 s each on 16 vCPUs (AMD EPYC).", "a search for a fragment's poses among spectators with the learned potential PET-MAD (75 atoms): 149 s on 16 vCPUs (AMD EPYC).", "rev-vdW-DF2 search for a saddle and its ends in our DFT code, with the learned potential PET-MAD choosing the steps (75 atoms): 1,345 s on 16 vCPUs (AMD EPYC).", "r²SCAN+rVV10 single point on a slab in our DFT code, with a search for lower electronic states, 2 runs (71 to 75 atoms): 104 to 175 s each on 16 vCPUs (AMD EPYC, Intel Xeon).", "optB88-vdW single point on a slab in our DFT code, with a search for lower electronic states, 2 runs (71 to 75 atoms): 49 to 54 s each on 16 vCPUs (AMD EPYC).", "RPBE single point on a slab in our DFT code, with a search for lower electronic states, 2 runs (71 to 75 atoms): 34 to 53 s each on 16 vCPUs (AMD EPYC).", "rev-vdW-DF2 force constants of an adsorbate by finite differences in our DFT code (75 atoms): 317 s on 16 vCPUs (AMD EPYC)."]}